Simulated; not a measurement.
{"formula": "Ba2BiTe4", "space_group": "C2/m", "property": "electric field gradients and quadrupole couplings", "method": {"name": "r²SCAN+rVV10", "program": "dft", "known_error": "In our tests on 74 crystals, 83 quadrupole couplings of various elements lay typically 10% from the measured ones, and within 25% four times in five, though small ones can be far off."}, "notes": ["The gradients are for atoms at rest. Vzz is the tensor's principal value of largest size. A coupling is the size of eQVzz/h, for the isotope's tabulated quadrupole moment Q (Stone, IAEA, INDC(NDS)-0833, 2021, and for Bi arXiv:2503.19488). A site's number counts its element's sites in the structure's order. The gradients are calculated with harder PAW data than usual, which can change the gradients at elements other than Bi by about a tenth.", "Spin–orbit coupling is left out, which can move the gradients at and beside Bi and Te. In our tests it moved some heavy elements' by next to nothing, and Bi's in Bi₂Se₃ by over half."], "caution": "Some of these results are doubtful; see the notes after them.", "values": {"sites": {"Ba": {"Vzz_1e21_V_per_m2": -4.28, "asymmetry": 0.09, "isotope": "137Ba", "quadrupole_coupling_size_MHz": 24.4, "highest_NQR_line_MHz": 12.2}, "Bi": {"Vzz_1e21_V_per_m2": -15.7, "asymmetry": 0.35, "Vzz_axis": "at 50° to its shortest bond (to Te)", "isotope": "209Bi", "quadrupole_coupling_size_MHz": 161, "highest_NQR_line_MHz": 26.5}, "Te1": {"Vzz_1e21_V_per_m2": 24.6, "asymmetry": 0.26}, "Te2": {"Vzz_1e21_V_per_m2": -50.2, "asymmetry": 0.19}}}, "structure": {"cell": {"a": 12.625, "b": 4.68, "c": 9.631, "beta": 114.25}, "sites": [["Ba", "4i", 0.3363, 0, 0.3393], ["Bi", "2a", 0, 0, 0], ["Te", "4i", 0.0609, 0, 0.3514], ["Te", "4i", 0.3278, 0, 0.967]], "relaxed_in": "r²SCAN+rVV10", "starting_structure": "a calculated one from the Alexandria database"}, "ground_state": {"method": "r²SCAN+rVV10", "program": "dft", "energy_above_hull_meV_per_atom": 97, "magnetic_order": "none"}, "notes_on_the_results": {"notes": ["By Löwdin's projections, Bi's p orbital along the axis of Vzz holds 0.93 electrons, and the two across it 0.87 each on average. These counts move charge from anions to cations, so they compare only between sites with like neighbours, and to about 0.03 electron. In our tests an imbalance of under 0.2 electron followed the gradient poorly.", "At Ba, Te1 and Te2, a coarser mesh of k-points may change the gradient by up to a quarter, or by 0.04 × 10²¹ V/m² where it is small."]}, "run_times": {"this_property": ["r²SCAN+rVV10 single point with electric field gradients, 2 runs (7 atoms, 800 eV cutoff): 52 s (810 k-points) and 88 s (1,617 k-points) on 16 vCPUs (AMD EPYC).", "r²SCAN+rVV10 single point (7 atoms, 432 k-points): 19 s on 16 vCPUs (AMD EPYC).", "Together these used 42 vCPU-minutes."]}}